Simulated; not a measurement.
{"formula": "Nb2Cr4Al3C3", "space_group": "C2/c", "property": "magnetic ground state among collinear orders", "method": {"name": "r²SCAN", "program": "dft", "known_error": "On metals of V to Ni other than oxides and halides in our tests, it told rightly whether a magnet has a net moment or is an antiferromagnet in 82 of 96, made strong magnets' net moments 14% too large on average, and gave moments to 13 of 22 that have no magnetic order. Its competing phases and elements may have used any of our builds. Put on one zero, their energies agreed within 0.13 meV per atom in nine of ten, but about one magnetic run in fifty ended in another state."}, "notes": ["The moments are spins alone, and a site's is that within a sphere whose radius is about 0.4 of its atom's shortest bond.", "A label such as Cr1 counts that element's sites, in the structure's order.", "r²SCAN puts the magnetic metals Cr, Fe and Co too low in energy beside many of their compounds, so one that has been made can seem unstable, most of all where that element is among its competing phases.", "Plain r²SCAN's moments in the antiferromagnetic metals that we tested were about right where the measured ones are large, but 1 to 2 μB too high where those are about 2 μB or less. Plain r²SCAN also gives moments, small or large, to many metals that have no magnetic order."], "caution": "Some of these results are doubtful; see the notes after them.", "values": {"magnetic_order": "antiferromagnetic", "kind_of_order_is_decided_in_this_method": true, "net_moment_μB_per_formula_unit": 0.0, "site_moments_μB": {"Nb": [0.07, -0.07], "Cr1": [1.17, -1.17], "Cr2": [1.17, -1.17]}, "list_of_orders": [{"order": "the ground state's order (spins opposed in all of the Cr2–Cr2 pairs at 2.58 Å, all of the Cr1–Cr1 pairs at 2.58 Å, all of the Cr1–Cr2 pairs at 2.59 Å and all at 4.35 Å)", "energy_meV_per_magnetic_atom": -28}, {"order": "spins opposed in all of the Cr2–Cr2 pairs at 2.58 Å, all of the Cr1–Cr1 pairs at 2.58 Å, all of the Cr1–Cr2 pairs at 2.59 Å and none at 4.35 Å", "energy_meV_per_magnetic_atom": -18.5}, {"order": "parallel spins (0.6 μB on Cr)", "energy_meV_per_magnetic_atom": 0}]}, "structure": {"cell": {"a": 8.861, "b": 5.122, "c": 13.051, "beta": 103.24}, "sites": [["Nb", "8f", 0.0448, 0.0825, 0.8882], ["Cr", "8f", 0.1085, 0.4125, 0.0774], ["Cr", "8f", 0.2264, 0.4177, 0.4225], ["Al", "4e", 0, 0.4372, 0.25], ["Al", "8f", 0.2391, 0.1548, 0.2499], ["C", "4c", 0.25, 0.25, 0], ["C", "8f", 0.0832, 0.2493, 0.5]], "relaxed_in": "r²SCAN", "starting_structure": "a calculated one from the Open Quantum Materials Database"}, "ground_state": {"method": "r²SCAN", "program": "dft", "energy_above_hull_meV_per_atom": 17}, "notes_on_the_results": {"notes": ["By their coarse meshes of k-points, the list's energies can be several meV off.", "Spins are opposed in all of the Cr1–Cr1 pairs at 2.61 Å and in all of the Cr2–Cr2 pairs at 2.61 Å. The spins form alternating (001) layers, 2.0 to 4.4 Å apart.", "This is the lowest state found from 59 collinear starts. The list's distances and energies, per Cr, are from rougher runs with fewer k-points, on the structure relaxed from parallel spins. With the two compared states relaxed and with the full k-points, this state lies 36 meV per Cr below parallel spins. The list leaves out further states, from +3.1 up."]}}